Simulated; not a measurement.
{"what": "Modifying a surface, as before an etch: added H, on bare InP(110)", "coverage": "6 H atoms in the cell, which is 4.1 per nm², or 1 for each (1×1) cell of the unreconstructed face", "series": "The coverage changes, through 2, 4, 6, 8, 12, 16, 18 and 24 in the cell.", "method": "Plane-wave PAW DFT in our DFT code, with a smooth cutoff centred on 570 eV, a Γ-centred 3×3 mesh, a dipole correction, and Gaussian smearing of 0.02 eV, extrapolated to zero. Slabs and gases were relaxed in r²SCAN+rVV10. RPBE, rev-vdW-DF2 and HSE06 are single points on the r²SCAN+rVV10 structures and lattice, and of those only rev-vdW-DF2 has dispersion. The cell keeps the untreated lattice, so a modified layer can be strained. Energies have no zero-point, thermal or spin–orbit terms, and none is a barrier. Each slab's energy had a search for lower electronic states, spin-polarised ones included (a lighter one in HSE06). Each gas is the lowest of a few shapes, in each functional's own lowest spin, which needn't be the measured ground state.", "starting_surface": "In₃₀P₃₀, over 147.0 Å². The slab was cut from the bulk crystal, with 5 atomic layers and a bare, relaxed back. The lowest 2 are held.", "search": "Basin hopping with short anneals, on the learned potentials PET-MAD-XS and PET-MAD-S (1.6), which have no spin, tried 7,768 structures, with the added atoms on the surface, in its bonds and beneath it. The lowest structures on like materials and with other added elements were also tried here, first on a learned potential. The surface's own atoms could move, but none was added or lost. A structure didn't count if a molecule had come off (but for a hydride that hydrogen bonds hold), if two like added atoms had bonded, if one lay among the held atoms, or if it stood over 6 Å above the starting top. DFT calculated 16 of them and relaxed 8, with PET-MAD-S choosing the optimiser's steps. The lowest in this cell needn't be the real surface's form, nor one that it can reach.", "known_errors": "This kind's check against measurements passed for structures, and missed for energies and levels. In r²SCAN+rVV10, 25 bond lengths of adatoms on metals, Si and Ge were off by a mean 1.3% (0.03 Å), and the commonest site was right in all 30 layers, though for I on Ni(100) the lowest structure was a rebuilt one, and not the measured overlayer. It overbound H, O, Cl and I on metals by a mean 12% of the bond to the free atom (0.41 eV in 14 cases, against a mark of 8%), and by 28% in the four with a halogen. On those 14, rev-vdW-DF2 erred by 12% and RPBE by 5%. They take the lowest calculated coverage, which can be below the measured one. In r²SCAN+rVV10, eight changes of a work function, ionisation energy or electron affinity were off by a mean 38% (0.51 eV, against a mark of 25%), and 11 of 12 measured signs were right. The largest error was 87% (2.6 eV), for O on diamond, where the search found a rebuilt layer that the real surface needn't have. No binding energy was checked on a semiconductor. Against nine measured enthalpies of reactions among main-group gases, the bare electronic energies were off by a mean 2% (0.16 eV) in r²SCAN+rVV10, 8% in RPBE, 5% in rev-vdW-DF2 and 2% in HSE06. Against four of tungsten's fluorides, which also lack spin–orbit coupling, r²SCAN+rVV10 overbound by a mean 7% (0.9 eV). Removal energies haven't been checked against measurements, and aren't etch rates. They can jump by several eV between coverages, with how well the hole heals. Of about 1,600 whose remaining atoms another calculation also reached, a fifth were over 10% lower with the rest in its lowest known form. RPBE's removal energies can be far below the others'. In one test each on Si, TiN and HfO₂, relaxing the slabs in RPBE at its own volume raised them by 1, 5 and 19% (up to 0.65 eV), which closed under a fifth of that difference. A second search, twice as hard and from another seed, ended over 0.05 eV a cell above or below the first in 3 of 78 plain overlayers, and in 33 of 76 rebuilt layers. Those 33 differed by a median 3% of the mean reaction energy (0.04 eV), and four by over 10%. On the same structures and one k-point, VASP differed from our DFT code by a mean 0.7% in both 173 reaction energies (0.01 eV) and 100 removal energies (0.03 eV).", "lowest_structure_in_r²SCAN+rVV10": "The added atoms lie on the surface, and break none of its back bonds.", "reaction_energies_eV (negative is downhill)": [{"reaction": "1/2 H₂(g) → H(surface)", "mean_from_the_starting_surface": {"r²SCAN+rVV10": -0.21, "RPBE": -0.06, "rev-vdW-DF2": -0.14, "HSE06": -0.2}, "methods_on_its_sign": "they agree", "mean_from_4_to_6_in_the_cell": {"r²SCAN+rVV10": -0.28, "RPBE": -0.11, "rev-vdW-DF2": -0.2, "HSE06": -0.27}}, {"reaction": "H(g) → H(surface)", "mean_from_the_starting_surface": {"r²SCAN+rVV10": -2.55, "RPBE": -2.34, "rev-vdW-DF2": -2.57, "HSE06": -2.47}, "methods_on_its_sign": "they agree"}], "taking_off_an_atom": {"about": "The energy to take one atom of the surface into the gas, alone or with ligands from within 5 Å. PET-MAD-S ranked up to 12 unlike atoms that have enough within that reach, mostly with only their own and the nearest others, and DFT relaxed what the easiest of those left behind. That had no further search, so each value is an upper bound on its reaction's energy in this cell. A lone atom was taken from a modified site. Bonds and moves are net changes, since a like atom can drop into the hole. Only these products were tried.", "from_this_surface": [{"leaves_as": "InH(g)", "its_unpaired_electrons_in_r²SCAN+rVV10": 0, "energy_eV": {"r²SCAN+rVV10": 4.16, "RPBE": 2.85, "rev-vdW-DF2": 3.43, "HSE06": 3.8}, "methods_on_the_sign": "they agree", "bonds_cut": {"In–P": 3}, "net_bonds_gained_by_the_rest": {"P–P": 1}, "its_ligands": "It had 1 of its 1 ligand already.", "atoms_tried": 4, "largest_move_of_the_rest_Å": 2.26, "with_the_rest_in_its_lowest_known_form": {"about": "Another calculation reached a lower structure of the remaining atoms, by taking InH₃ off the surface with added H (8 in the cell). Getting there from this one may take several hops, which weren't calculated.", "energy_eV": {"r²SCAN+rVV10": 3.91, "RPBE": 2.51, "rev-vdW-DF2": 3.0, "HSE06": 3.6}}}, {"leaves_as": "InH₃(g)", "its_unpaired_electrons_in_r²SCAN+rVV10": 0, "energy_eV": {"r²SCAN+rVV10": 5.67, "RPBE": 4.11, "rev-vdW-DF2": 4.88, "HSE06": 5.32}, "methods_on_the_sign": "they agree", "bonds_cut": {"In–P": 3, "In–H": 1, "P–H": 2}, "net_bonds_gained_by_the_rest": {"P–P": 2, "In–P": -2}, "its_ligands": "It had none of its 3 ligands, and took 3 from other atoms.", "atoms_tried": 2, "largest_move_of_the_rest_Å": 1.43, "with_the_rest_in_its_lowest_known_form": {"about": "Another calculation reached a lower structure of the remaining atoms, by taking InCl₃ off the surface with added HCl (3 in the cell). Getting there from this one may take several hops, which weren't calculated.", "energy_eV": {"r²SCAN+rVV10": 3.4, "RPBE": 2.25, "rev-vdW-DF2": 2.9, "HSE06": 3.03}}}, {"leaves_as": "PH₃(g)", "its_unpaired_electrons_in_r²SCAN+rVV10": 0, "energy_eV": {"r²SCAN+rVV10": 1.54, "RPBE": 0.42, "rev-vdW-DF2": 0.99, "HSE06": 1.26}, "methods_on_the_sign": "they agree", "bonds_cut": {"In–P": 3, "In–H": 2}, "net_bonds_gained_by_the_rest": {"In–In": 2}, "its_ligands": "It had 1 of its 3 ligands, and took 2 from other atoms.", "atoms_tried": 1, "largest_move_of_the_rest_Å": 1.31}], "from_the_starting_surface": [{"leaves_as": "In(g)", "its_unpaired_electrons_in_r²SCAN+rVV10": 1, "energy_eV": {"r²SCAN+rVV10": 5.54, "RPBE": 4.17, "rev-vdW-DF2": 4.62, "HSE06": 5.3}, "methods_on_the_sign": "they agree", "bonds_cut": {"In–P": 3}, "net_bonds_gained_by_the_rest": {"P–P": 2, "In–P": -2}, "atoms_tried": 2, "largest_move_of_the_rest_Å": 1.55, "with_the_rest_in_its_lowest_known_form": {"about": "Another calculation reached a lower structure of the remaining atoms, by taking InO off the surface with added O (1 in the cell). Getting there from this one may take several hops, which weren't calculated.", "energy_eV": {"r²SCAN+rVV10": 5.02, "RPBE": 3.9, "rev-vdW-DF2": 4.41, "HSE06": 4.75}}}]}, "the_modified_layer": {"about": "All in r²SCAN+rVV10, as means over each group. For the surface's own atoms, two numbers are the values before and after the modification. Bonds are judged by distance. A back bond joins two of the starting surface's atoms, other than H and terminal groups, and counts as broken once it's 25% longer or another atom has gone into it. ICOHP (more negative for a stronger covalent bond, and not a bond energy) and the bond order ICOBI come from our DFT code's own, still provisional projection, and compare only between bonds of the same elements. Bader's charges are left out where their basins are in doubt. Löwdin's depend on the projection, and show only trends.", "added_atoms": [{"atoms": "3 H, bonded to 1 P", "height_over_those_Å": 1.14, "Bader_charge_e": -0.5, "Löwdin_charge_e": 0.05, "H–P": {"length_Å": 1.417, "ICOHP_eV": -6.39, "ICOBI": 0.96}}, {"atoms": "3 H, bonded to 1 In", "height_over_those_Å": 1.47, "Bader_charge_e": -0.32, "Löwdin_charge_e": -0.1, "H–In": {"length_Å": 1.72, "ICOHP_eV": -5.12, "ICOBI": 0.9}}], "lowest_and_highest_added_atom_over_the_starting_top_Å": [0.78, 1.37], "mean_distance_to_the_nearest_like_added_atom_Å": {"H": 3.89}, "the_surface's_atoms": [{"atoms": "3 In, bonded to 1 H of the added atoms", "rise_Å": 0.55, "Bader_charge_e": [0.87, 1.01], "change_of_Löwdin_charge_e": -0.1, "back_bonds_an_atom": {"before": 3.0, "kept": 3.0}, "kept_back_bonds": {"to": "P", "length_Å": [2.512, 2.568], "ICOHP_eV": [-4.89, -4.2], "ICOBI": [0.911, 0.762]}}, {"atoms": "3 P, bonded to 1 H of the added atoms", "rise_Å": -0.36, "Bader_charge_e": [-0.82, -0.17], "change_of_Löwdin_charge_e": 0.17, "back_bonds_an_atom": {"before": 3.0, "kept": 3.0}, "kept_back_bonds": {"to": "In", "length_Å": [2.528, 2.565], "ICOHP_eV": [-4.8, -4.33], "ICOBI": [0.915, 0.769]}}], "broken_back_bonds_in_the_cell": 0}, "levels_eV": {"about": "The edges are the highest filled and lowest empty levels on the mesh, from the vacuum over the top face. The whole slab's are often states of its untreated back, so the upper half's take only levels with a third or more of their weight above about the starting slab's middle, and can jump by 1 eV or more as a level crosses that share. They are a thin slab's, which may be surface states, and aren't the bulk's ionisation energy or electron affinity.", "edges": {"r²SCAN+rVV10": {"before": {"whole_slab": [-5.41, -4.01], "upper_half": [-5.41, -4.01]}, "after": {"whole_slab": [-5.3, -3.75], "upper_half": [-5.3, -3.72]}}, "HSE06": {"before": {"whole_slab": [-5.6, -3.83], "upper_half": [-5.6, -3.83]}, "after": {"whole_slab": [-5.51, -3.58], "upper_half": [-5.51, -3.56]}}}, "rise_of_the_vacuum_level_over_the_held_atoms'_potential": {"r²SCAN+rVV10": -0.14, "RPBE": -0.1, "rev-vdW-DF2": -0.12, "HSE06": -0.11}}, "other_structures": {"others_that_r²SCAN+rVV10_relaxed_to_within_0.01_to_0.2_eV_a_cell": 2, "some_with_other_sites_or_bonds (which needn't be the next lowest)": [{"r²SCAN+rVV10_energy_above_this_one_eV_a_cell": 0.23, "added_atoms": "4 H bonded to 1 P; 2 H bonded to 1 In. Broken bonds of the surface's own: 0."}, {"r²SCAN+rVV10_energy_above_this_one_eV_a_cell": 0.43, "added_atoms": "5 H bonded to 1 P; 1 H bonded to 1 In. Broken bonds of the surface's own: 1. New ones: 1."}]}, "structure": {"about": "Relaxed in r²SCAN+rVV10, in Cartesian Å, and without its 36 deepest atoms.", "cell": [[12.486, 0.0, 0.0], [0.0, 11.772, 0.0], [0.0, 0.0, 28.0]], "added": ["H 12.48 10.74 12.15", "H 4.16 10.74 12.15", "H 8.32 10.74 12.15", "H 6.24 2.20 11.56", "H 10.40 2.20 11.56", "H 2.08 2.20 11.56"], "others": ["P 6.24 7.56 10.78", "P 10.41 7.56 10.78", "P 2.08 7.56 10.78", "In 12.48 11.64 10.68", "In 4.16 11.64 10.68", "In 8.32 11.64 10.68", "P 2.08 1.36 10.42", "P 10.40 1.36 10.42", "P 6.24 1.36 10.42", "In 8.32 6.34 10.11", "In 4.16 6.34 10.11", "In 12.49 6.34 10.11", "In 2.08 8.82 8.53", "In 6.24 8.82 8.53", "In 10.41 8.82 8.53", "P 0.00 10.30 8.50", "P 4.16 10.30 8.50", "P 8.32 10.30 8.50", "P 4.16 4.41 8.48", "P 8.32 4.41 8.48", "P 0.00 4.41 8.48", "In 6.24 2.95 8.43", "In 10.41 2.95 8.43", "In 2.08 2.95 8.43"]}, "beyond_DFT": {"method": "The RPA is exact exchange and the random-phase approximation's correlation on PBEsol's orbitals, in our DFT code, as single points without spin on the r²SCAN+rVV10 structures, and rSE adds renormalised single excitations. The slabs have one shifted k-point, or 2×2 where that needed a large correction, and 10 Å or more of vacuum, and the response a cutoff of 200 eV, with our DFT code's own corrections for the mesh and that cutoff. A 2×2 mesh moved three such energies by at most 2%, and six with large corrections by 1 to 22% (about 0.02 eV at most). 400 eV moved three on Si(100) by about 1%. These values haven't been checked against measurements.", "k_mesh": "1×1", "reaction": "1/2 H₂(g) → H(surface)", "mean_from_the_starting_surface_eV": {"RPA": -0.12, "RPA+rSE": -0.15}}, "run_times": ["r²SCAN+rVV10 relaxation of the starting surface in our DFT code, with other functionals' single points (60 atoms): 1,436 s on 16 vCPUs (AMD EPYC 9755).", "r²SCAN+rVV10 relaxations of a gas in our DFT code, with other functionals' single points, 6 runs (1 to 4 atoms): 29 to 690 s each on 8 vCPUs (AMD EPYC, Intel Xeon).", "relaxations with the treatment undone, on the learned potential PET-MAD-S (1.6): 39 s on 16 vCPUs (Intel Xeon).", "r²SCAN+rVV10 relaxations of the surfaces that products leave behind, in our DFT code, with other functionals' single points (59 atoms): 3,367 s on 16 vCPUs (AMD EPYC).", "HSE06 single points in our DFT code, from r²SCAN+rVV10's states, 2 runs (59 to 66 atoms): 3,659 to 3,872 s each on 32 vCPUs (AMD EPYC 9755, Intel Xeon).", "basin hopping on the learned potentials PET-MAD-XS and PET-MAD-S (1.6), 2 runs (66 atoms): 662 to 691 s each on 16 vCPUs (AMD EPYC).", "r²SCAN+rVV10 relaxations of a coverage's candidates in our DFT code, with other functionals' single points (66 atoms): 3,554 s on 16 vCPUs (Intel Xeon).", "relaxations with a learned potential, and not DFT, 2 runs (66 atoms): 1 s each on one shared H100.", "r²SCAN+rVV10 relaxations of the surfaces that products leave behind, in our DFT code, with other functionals' single points, 2 runs (64 atoms): 1,333 to 4,446 s each on 32 vCPUs (AMD EPYC 9755, Intel Xeon).", "the RPA on PBEsol's orbitals, in our DFT code, 3 runs (2 to 66 atoms): 11 to 59 s each on one H100."]}